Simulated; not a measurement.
{"formula": "BaHgNpBr6", "space_group": "P312", "property": "magnetic ordering temperature, exchange couplings and magnons", "method": {"name": "r²SCAN+rVV10 fit to collinear orders' energies, with a classical Monte Carlo", "program": "The DFT code and UppASD 6.0.2", "known_error": "Our tests had too few crystals with such spins to give its error."}, "notes": ["These values belong to the calculated collinear order, which may well not be the real one, and another order would have others.", "The couplings are from the energies of collinear orders, with the relaxed crystal held. 10 runs were made, in cells of up to 36 atoms. The k-meshes have 16 to 48 points.", "The Curie–Weiss temperature is much rougher than an ordering temperature, and can have the wrong sign where couplings compete.", "With the same couplings, quantum spins S would have mean-field and Curie–Weiss temperatures (S + 1)/S times as large as these classical ones.", "The remaining notes are on the crystal's structure and ground state.", "A partly filled 5f shell has several states in r²SCAN, and a calculation can end in one that is up to 0.1 eV per atom above the lowest, with another gap and another ranking of the magnetic orders.", "The ground state's moments on neptunium are the spins alone, without the orbital moments that spin–orbit coupling brings. The real moments on neptunium, and their order, may be quite different, or they may vanish.", "r²SCAN puts the filled 5f levels of neptunium too high and the empty ones too low, so the real gap may be much wider than r²SCAN's, as it was by 1.5 to 2 eV in our tests of three dioxides.", "r²SCAN+rVV10 can choose the wrong magnetic order, or give one to a crystal that really has none."], "caution": "Some of these results are doubtful; see the notes after them.", "values": {"curie_temperature_K": null}, "structure": {"cell": {"a": 7.995, "c": 6.73}, "sites": [["Ba", "1a", 0, 0, 0], ["Hg", "1d", "1/3", "2/3", 0.5], ["Np", "1e", "2/3", "1/3", 0], ["Br", "6l", 0.3751, 0.061, 0.7601]], "relaxed_in": "r²SCAN+rVV10", "starting_structure": "a calculated one from the Alexandria database"}, "ground_state": {"method": "r²SCAN+rVV10", "program": "dft", "energy_above_hull_meV_per_atom": 191, "magnetic_order": "ferromagnetic", "kind_of_order_is_decided_in_this_method": false}, "notes_on_the_results": {"notes": ["The fit is too poor for any of the figures below to be given as a value. Such a misfit comes from couplings of more than two spins, from orbitals that are filled differently in different orders, or from longer couplings than could be fitted.", "They are fitted to E = −Σ J e·e over pairs of unit vectors, so a positive J favours parallel spins. There are 2 couplings, out to 8.0 Å, which take in those of longer bonds. Of the couplings, 1 is too small to tell from none, and taken as none. The fit misses the energies by 0.10 meV per spin, where those energies span 0.42 meV per spin. The spins are Np 3.0 μB, by the orders' net moments. Spin–orbit coupling is left out, and the functional describes the f moments of Np badly, so what follows may be far from the truth.", "The chief couplings in meV, each with the first atom's number of such neighbours: Np–Np +0.14 (2 at 6.73 Å).", "All of one atom's couplings add up to: Np +0.28 meV.", "In the model this order is stable against every small turn, so no spiral, canting or other order lies lower.", "In a classical Monte Carlo (UppASD) it orders at 0.03 K, against 1.1 K in mean field. Its couplings of over a twentieth of the strongest join the spins only into chains. The Monte Carlo's figure then rests on what little holds the order together, and on the shape of the sample that was simulated, so it isn't given as a value. Whether and where the real crystal orders would also depend on quantum fluctuations and on the anisotropy, which is left out. The Curie–Weiss temperature is +1.1 K for these classical spins.", "Magnons, by UppASD's linear spin-wave theory without anisotropy: their band is 0.37 meV wide, and some spins twist almost freely, at least in one direction, so no stiffness is given for the long waves.", "The remaining notes are on the crystal's structure and ground state.", "The crystal's relaxation moved far from the starting structure.", "The crystal's strongest bonds, judged by their lengths, formed layers before its relaxation, and now form a three-dimensional network.", "The magnetic order is undecided, since the lowest states are too close to rank with confidence.", "The gap depends on the order: in r²SCAN+rVV10 and on the same k-points, another state, with opposed spins and no net moment, has a gap that is 0.08 eV wider."]}, "run_times": {"this_property": ["r²SCAN+rVV10 single point, 10 runs (spin-polarised): from 71 s (18 atoms, 48 k-points) to 8.6 min (36 atoms, 18 k-points) on 16 vCPUs (Intel Xeon), summing to 45 min.", "UppASD, classical Heisenberg Monte Carlo temperature scan with the model's ground state and spin waves (1 spin and 1 coupling per cell, supercells of some thousands of spins): 20 s on 16 vCPUs (AMD EPYC).", "Together these used 12 vCPU-hours."]}}